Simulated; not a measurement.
{"property": "how strain changes a hop's barrier", "host": "quartz-type GeO2", "formula": "GeO2", "defect": "S on a site of O paired with a vacancy of O", "symbol": "S_O–v_O", "method": "Plane-wave PAW DFT, in a supercell of 126 sites with one k-point away from Γ, Gaussian smearing of 0.01 eV and no symmetry, at 0 K and without vibrations, dispersion or spin–orbit coupling. The starts are the lowest form and the highest saddle of the lowest path for long-range travel that a search with elastic bands had found in r²SCAN, without strain and with an older build. That path keeps the vacancy within 4.9 Å of the guest. r²SCAN relaxed the atoms to 0.005 eV/Å without strain, and to 0.01 at each strain of the series. The saddle, to twice those forces, came from a minimum-mode search that tested its curvature and order once but not its ends, and was mostly followed by relaxations across that mode and our own Newton steps along it. HSE06, PBEsol and DD-r²SCAN each moved the atoms again, without strain. Each method has its own lattice and elastic constants, and its cutoff's middle is 570 eV in r²SCAN, 510 eV in HSE06, 510 eV in PBEsol and 570 eV in DD-r²SCAN. DD-r²SCAN is a dielectric-dependent global hybrid on r²SCAN, whose 33.9% of exact exchange is the inverse of r²SCAN's optical permittivity. Each relaxed cell was searched for lower electronic states. A strained one starts from the unstrained structure and magnetic order, so another form may come lower under strain. Dipoles come from the stress less the perfect supercell's, averaged over the defect's own symmetry.", "known_error": "This kind missed its check against measurements. The main methods missed five measured migration volumes, all small, by 93% of their mean size on average. Only one was in a host with a gap, germanium, where r²SCAN has the right sign but over twice the size. No saddle's anisotropy was checked. A migration volume can depend on the supercell's size, mostly in oxides and Ge. In r²SCAN a larger supercell changed 13 of 77 migration volumes by over 10% and 0.5 Å³, with a median of 19% among those. Ten of them were among the 32 in oxides, and two among the five in Ge.", "definitions": "Strain and stress are positive in tension. The conventional cell's a lies along x and its b in the plane of x and y, and tensors are listed as xx, yy, zz, yz, xz and xy. The elastic dipole is minus the formation energy's slope in the strain, with the atoms' chemical potentials fixed. The relaxation volume is that energy's slope in the pressure, where 1 Å³ is 6.24 meV/GPa. It's the crystal's change of volume at a fixed number of sites. An atom's listed neighbours are only its nearest, and may leave out bonds that are over about a tenth longer. So these volumes and the series leave out the new site that a vacancy's atom may take elsewhere, which its formation volume and enthalpy would include. The barrier is the saddle's energy over the lowest form's, which needn't lie beside it, and leaves out the defect's formation. The migration dipole is the saddle's less the mean over the lowest form's orientations, and a positive migration volume means that pressure raises the barrier. Under biaxial strain the crystal is a film on the named plane with a free face, and under uniaxial stress a bar along the named direction with free sides, both by linear elasticity. Slopes are for the printed orientation under each equivalent plane or direction. The series takes at each sign the one that lowers the energy most, as if the defect could turn, and does so for the form and the saddle separately, so it gives the easiest copy of this hop, which needn't be enough for long-range travel. The barrier's slopes hold only while a strain splits the lowest form's orientations by less than kT.", "notes": ["Another saddle on the path lay within 0.15 eV of this one, and could become the highest under strain.", "Another form lay within 0.15 eV of the lowest, and could fall below it under strain.", "This charge needn't be the stable one at a given Fermi level.", "Without strain, one such path runs only along one line, or any equivalent one, and the search found none as low that spreads further.", "PBEsol has no value for the saddle, since its spin was shared out differently.", "In r²SCAN the search for lower electronic states lowered the saddle by 0.13 eV, and the values are for that lower state.", "In r²SCAN even the far atoms around the saddle moved by a mean 0.11 Å, so its dipole probably depends on the supercell."], "host_crystal": {"space_group": "P3_121", "a_b_c_Å": {"r²SCAN": [4.987, 4.987, 5.675], "HSE06": [5.066, 5.066, 5.698], "PBEsol": [4.989, 4.989, 5.691], "DD-r²SCAN": [4.996, 4.996, 5.633]}, "volume_per_atom_Å3": {"r²SCAN": 13.58, "HSE06": 14.07, "PBEsol": 13.63, "DD-r²SCAN": 13.53}, "bulk_modulus_GPa": {"r²SCAN": 40, "HSE06": 37, "PBEsol": 36, "DD-r²SCAN": 39}, "elastic_constants_in_r²SCAN_GPa": {"C11": 62, "C12": 24, "C13": 25, "C33": 111, "C44": 34, "C66": 19}, "band_gap_eV": {"r²SCAN": 4.22, "HSE06": 5.51, "PBEsol": 3.38, "DD-r²SCAN": 7.84}, "gap_under_pressure_meV_per_GPa": {"r²SCAN": 41.7, "HSE06": 56.0, "PBEsol": 31.1, "DD-r²SCAN": 51.3}}, "lowest_form": {"charge": 0, "net_spin_μB": 0, "structure_in_r²SCAN": {"point_group_within_0.1_Å": "1", "in_words": "One S has 2 Ge at 2.18 to 2.19 Å, and lies 0.64 Å from a site of O, which in the perfect crystal has 2 neighbours at a mean 1.75 Å. A site of O, which in the perfect crystal has 2 neighbours at a mean 1.75 Å, is empty, with 2 Ge at 1.46 to 1.55 Å from its middle. The host's other largest moves are Ge by 0.43 Å.", "nearest_atoms_Å": ["S -0.27 -1.14 0.45", "Ge 1.34 0.19 -0.19", "Ge 0.57 2.03 -1.69", "Ge 0.38 -2.54 2.01"]}, "Bader_charges_and_volumes_in_r²SCAN": "S -0.79 e and 25.9 Å³; the perfect host's Ge +2.56 e and 7.6 Å³; the perfect host's O -1.28 e and 16.6 Å³", "elastic_dipole_eV": {"r²SCAN": [2.2, 1.7, 2.2, 0.3, -3.0, 1.9], "HSE06": [1.6, 1.2, 1.5, 0.4, -3.8, 2.4], "PBEsol": [1.6, 1.2, 1.6, 0.3, -2.9, 1.5], "DD-r²SCAN": [2.0, 1.6, 2.0, 0.4, -3.8, 2.4]}, "relaxation_volume_Å3": {"r²SCAN": 8.1, "HSE06": 6.1, "PBEsol": 6.3, "DD-r²SCAN": 7.7}}, "saddle": {"charge": 0, "net_spin_μB": 0, "structure_in_r²SCAN": {"point_group_within_0.1_Å": "1", "in_words": "One S has 2 Ge at 2.17 to 2.19 Å, and lies 0.63 Å from a site of O, which in the perfect crystal has 2 neighbours at a mean 1.75 Å. One O lies between the sites, with 2 Ge at 1.83 Å. One Ge lies between the sites, with 3 O at 1.81 to 1.83 Å. A site of O, which in the perfect crystal has 2 neighbours at a mean 1.75 Å, is empty, with 1 Ge at 1.81 Å from its middle. A site of Ge, which in the perfect crystal has 4 neighbours at a mean 1.75 Å, is empty, with 2 O at 1.69 to 1.73 Å from its middle. A site of O, which in the perfect crystal has 2 neighbours at a mean 1.75 Å, is empty, with 1 Ge at 1.33 Å from its middle. The host's other largest moves are O by 0.52 Å, O by 0.47 Å, Ge by 0.46 Å and O by 0.45 Å. The largest moments, in μB, are -0.19 on Ge and 0.19 on Ge.", "nearest_atoms_Å": ["O -0.25 0.20 -0.57", "Ge 1.02 -1.12 -0.56", "S -2.26 0.63 2.31", "Ge -0.49 1.54 1.40", "O 2.54 -0.17 -0.75", "O 0.90 -1.28 1.24", "Ge -1.56 -0.30 -1.75", "Ge -1.59 -0.79 3.81", "O -1.32 3.04 0.98", "O 0.56 1.99 2.78", "O -2.79 0.30 -0.70"]}, "Bader_charges_and_volumes_in_r²SCAN": "S -0.74 e and 26.0 Å³; O -1.19 e and 15.2 Å³; Ge +1.73 e and 15.1 Å³", "elastic_dipole_eV": {"r²SCAN": [11.1, 4.4, 1.4, -9.7, -4.6, 0.6], "HSE06": [10.0, 3.2, 0.1, -10.2, -5.4, 0.4], "DD-r²SCAN": [11.0, 3.7, 0.5, -10.6, -5.3, 0.7]}, "relaxation_volume_Å3": {"r²SCAN": 26.9, "HSE06": 23.1, "DD-r²SCAN": 25.3}}, "hop": {"largest_moves_between_its_ends": "O by (0.3, 2.1, 1.7) Å", "barrier_eV": {"r²SCAN": 3.31, "HSE06": 3.43, "DD-r²SCAN": 3.89}, "migration_dipole_eV": {"r²SCAN": [9.1, 2.5, -0.7, -9.7, -4.6, 0.6], "HSE06": [8.6, 1.8, -1.4, -10.2, -5.4, 0.4], "DD-r²SCAN": [9.1, 1.9, -1.5, -10.6, -5.3, 0.7]}, "migration_volume_Å3": {"r²SCAN": 18.9, "HSE06": 17.0, "DD-r²SCAN": 17.6}, "slopes_of_the_barrier": {"meV_per_%_of_biaxial_strain": {"(0 0 1)": {"r²SCAN": -119, "HSE06": -111, "DD-r²SCAN": -116}}, "meV_per_%_of_strain_under_uniaxial_stress": {"[1 0 0]": {"r²SCAN": -84, "HSE06": -74, "DD-r²SCAN": -77}, "[1 1 0]": {"r²SCAN": -26, "HSE06": -25, "DD-r²SCAN": -27}, "[0 1 0]": {"r²SCAN": -12, "HSE06": -26, "DD-r²SCAN": -21}}}, "classical_rates_with_an_assumed_prefactor_of_1e13_per_s": {"at_400_°C": {"log10_of_hops_per_s": {"r²SCAN": -11.8, "HSE06": -12.7, "DD-r²SCAN": -16.1}, "factor_at_1_GPa_of_pressure": {"r²SCAN": 0.13, "HSE06": 0.16, "DD-r²SCAN": 0.15}, "range_of_the_methods_in_decades": 4.3}}}, "agreement_of_the_methods": "Each of the defect's volumes and slopes has 3 to 4 methods. Of the 7 that aren't close to zero, they agree on every sign, and their range is a median 12% of the largest size.", "series_in_r²SCAN": {"hydrostatic_pressure": {"volume_change_%": [-1.5, 0.0, 1.5], "pressure_GPa": [0.62, 0.0, -0.58], "lowest_form": {"change_in_formation_energy_meV": [31, 0, -29], "mean_distance_from_S_to_its_2_nearest_Ge_Å": [2.181, 2.185, 2.188], "mean_distance_from_an_empty_site_of_O_to_its_neighbours_Å": [1.508, 1.505, 1.502]}, "saddle": {"change_in_formation_energy_meV": [103, 0, -98], "mean_distance_from_S_to_its_2_nearest_Ge_Å": [2.174, 2.177, 2.179], "mean_distance_from_an_empty_site_of_O_to_its_neighbours_less_any_that_has_left_its_site_Å": [1.571, 1.571, 1.571]}, "barrier_eV": [3.38, 3.308, 3.239]}, "biaxial_strain_on_(0 0 1)": {"strain_%": [-2.0, -1.0, 0.0, 1.0, 2.0], "stress_GPa": [-1.6, -0.77, 0.0, 0.72, 1.4], "volume_change_per_unit_strain": 1.54, "lowest_form": {"change_in_formation_energy_meV": [62, 30, 0, -29, -57], "mean_distance_from_S_to_its_2_nearest_Ge_Å": [2.179, 2.182, 2.185, 2.188, 2.191], "mean_distance_from_an_empty_site_of_O_to_its_neighbours_Å": [1.518, 1.511, 1.505, 1.499, 1.493]}, "saddle": {"change_in_formation_energy_meV": [295, 149, 0, -149, -298], "mean_distance_from_S_to_its_2_nearest_Ge_Å": [2.172, 2.175, 2.177, 2.179, 2.182], "mean_distance_from_an_empty_site_of_O_to_its_neighbours_less_any_that_has_left_its_site_Å": [1.562, 1.565, 1.571, 1.577, 1.584]}, "barrier_eV": [3.541, 3.426, 3.308, 3.188, 3.068]}, "uniaxial_stress_along_[1 0 0]_unless_another_is_named": {"strain_%": [-1.0, 0.0, 1.0], "stress_GPa": [-0.51, 0.0, 0.51], "volume_change_per_unit_strain": 0.52, "lowest_form": {"direction": ["[0 1 0]", null, "[1 1 0]"], "change_in_formation_energy_meV": [-12, 0, -31], "mean_distance_from_S_to_its_2_nearest_Ge_Å": [2.184, 2.185, 2.187], "mean_distance_from_an_empty_site_of_O_to_its_neighbours_Å": [1.51, 1.505, 1.506]}, "saddle": {"direction": ["[0 1 0]", null, "[1 0 0]"], "change_in_formation_energy_meV": [21, 0, -93], "mean_distance_from_S_to_its_2_nearest_Ge_Å": [2.176, 2.177, 2.177], "mean_distance_from_an_empty_site_of_O_to_its_neighbours_less_any_that_has_left_its_site_Å": [1.568, 1.571, 1.573]}, "barrier_eV": [3.341, 3.308, 3.245]}}, "run_times": ["r²SCAN relaxation and search for lower states of the perfect supercell, in the DFT code (126 atoms): 163 s on 8 vCPUs (AMD EPYC).", "r²SCAN relaxation and search for lower states, in the DFT code (125 atoms): 169 s on 8 vCPUs (AMD EPYC 9755).", "r²SCAN relaxations and searches for lower states under strain of the perfect supercell, in the DFT code, 5 runs (126 atoms): 282 to 510 s each on 8 vCPUs (AMD EPYC).", "r²SCAN relaxations and searches for lower states under strain, in the DFT code (125 atoms): 1,321 s on 8 vCPUs (AMD EPYC 9755).", "r²SCAN saddle search and search for lower states, in the DFT code (125 atoms): 3,758 s on 8 vCPUs (AMD EPYC 9755).", "r²SCAN saddle searches and searches for lower states under strain, in the DFT code (125 atoms): 3,240 s on 8 vCPUs (AMD EPYC 9755).", "HSE06 relaxation and search for lower states of the perfect supercell, in the DFT code (126 atoms): 28 s on one H200.", "HSE06 relaxation and search for lower states, in the DFT code (125 atoms): 28 s on one H100.", "HSE06 saddle search and search for lower states, in the DFT code (125 atoms): 269 s on one H100.", "PBEsol relaxation and search for lower states of the perfect supercell, in the DFT code (126 atoms): 83 s on 8 vCPUs (AMD EPYC).", "PBEsol relaxation and search for lower states, in the DFT code (125 atoms): 106 s on 8 vCPUs (AMD EPYC 9755).", "PBEsol saddle search and search for lower states, in the DFT code (125 atoms): 2,772 s on 8 vCPUs (AMD EPYC 9755).", "DD-r²SCAN relaxation and search for lower states of the perfect supercell, in the DFT code (126 atoms): 34 s on one H200.", "DD-r²SCAN relaxation and search for lower states, in the DFT code (125 atoms): 38 s on one H100.", "DD-r²SCAN saddle search and search for lower states, in the DFT code (125 atoms): 333 s on one H100."]}